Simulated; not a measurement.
{"property": "capture of carriers at a defect's level", "host": "bixbyite Y₂O₃", "formula": "Y2O3", "space_group": "Ia-3", "defect": "Ge on a site of Y", "symbol": "Ge_Y", "level": "(+1/0)", "lies_on": "site 2 of Y's 2 kinds (6 O at a mean 2.28 Å in the crystal)", "series": ["Capture at the levels of Ge_Y in bixbyite Y₂O₃", "Capture at the (+1/0) level of Ge_Y in bixbyite Y₂O₃, alone and with a neighbouring defect", "Capture at the (+1/0) level of defects on a site of Y in bixbyite Y₂O₃", "Capture at the (+1/0) level of Ge on a cation's site, in several hosts"], "method": "Every value is calculated by DFT, and not measured, in our plane-wave PAW DFT code. Each is under its method's name: the screened hybrid HSE06; DD-r²SCAN, which is r²SCAN with a share of 1/ε∞ = 0.267 of unscreened exact exchange; the middle-range hybrid HISS; or plain r²SCAN, whose gap is too narrow. The cell has 160 sites, on r²SCAN's lattice, with one mean-value k-point and smooth cutoffs centred on 510 eV (HSE06 and HISS) and 540 eV (DD-r²SCAN and r²SCAN). Each charge's start came from a search of many sites, shapes and spins in r²SCAN and HSE06, on an earlier build. HSE06 relaxed those starts. To find two states that a downhill path joins, one charge's structure is then given the other charge and relaxed. Each method relaxed both states at those spins, and followed each along the line through the minima, with closed shells kept unpolarised. Lower electronic states were searched for at both minima's structures, and not at the other points. The points take a looser SCF tolerance than the default, which moved a test's energy by under 0.2 meV. Where the carrier leaves its orbital on the defect, the difference of the two curves is extended as a straight line. Levels have Kumagai and Oba's correction (Phys. Rev. B 89, 195205), and count from that method's own band edges. The ions beyond the cell are added, as a second vibration that a point charge displaces, to the relaxation energies, Huang–Rhys factors, light, barriers and cross-sections. Cross-sections follow Alkauskas, Yan and Van de Walle (Phys. Rev. B 90, 075202), on each method's anharmonic curves. All take HSE06's electron–phonon coupling with the bands within 26 meV of the edge, uncorrected for the cell's charge, and a point charge's Sommerfeld factor at HSE06's harmonic mean mass. That analysis is by our own code. There is no spin–orbit coupling, dispersion term, vibrational entropy or narrowing of the gap by vibrations.", "lab_check": {"result": "This kind missed most of the marks that were set before it was compared with measurements. Only its levels passed. The figures are HSE06's, mostly for Si, Ge and GaN, and no gate oxide or silicon nitride was checked.", "levels": "Passed in HSE06 and DD-r²SCAN, and missed in the other two. 55 of 57 were found, and missed by 0.13 eV on average (10% of the gap), and by up to 0.67. DD-r²SCAN's missed by 0.13, HISS's by 0.18 and r²SCAN's by 0.28. Differences within a host missed by 0.14 eV, which is 90% of their mean size, though those over 0.2 eV had the right sign in 93% of pairs. The only three in oxides (Ga₂O₃ and ZnO) were all about 0.4 eV too shallow (34 to 71% of their depth). HSE06's gaps of GaN and AlN are 8% too narrow, and the other hybrids' 5 to 16% too wide. Oxides' gaps may be further off.", "relaxation_energies": "Missed. 20 were too large by 0.17 eV on average (53% of the measured mean), as an offset and not a factor, and the other hybrids' were larger still. In GaN about 0.07 eV of that comes from how the measured ones are defined. Changes within a host were good to 28%, and those over 0.1 eV had the right sign in 96% of pairs. Ten phonon energies were 37% too low, largely as they leave out the ions beyond the cell.", "light": "Missed. All 16 energies were too low, by 0.45 eV on average (17%; DD-r²SCAN's missed by 12% and HISS's by 11%) and by up to 1.3 in ZnO, though changes over 0.2 eV within a host all had the right sign. Ten widths in GaN were within 11% on average, but their order was unreliable.", "cross_sections": "Missed badly. 30 of 44 got a value. The 16 that release under three times their relaxation energy were off by a median factor of 10, and by up to 10⁵. The other 14 were off by a median factor of about 6,000, and by up to 10¹⁰ or more, nearly all too low, as were all 7 at attractive centres.", "barriers": "Missed. The cross-sections' own had a value for only 11, which missed by 0.02 eV on average, or as much as their size. Of the 16 classical barriers on the curves, 8 were under 0.1 eV, and the rest were 0.12 to 2.3 eV. So a high barrier or a small cross-section here doesn't show that the real capture is slow."}, "known_error": "A random sample, of 69 levels of 25 defects, was repeated in HSE06 in a cell about twice as large, at one k-point. In gaps over 2 eV the levels moved by 0.3% of the gap on average, the relaxation energies by 1.5% of their mean and the barriers by 5% of theirs. In narrower gaps those were 1.3%, 7% and 27%, the last mostly in a few cases. Cross-sections typically moved under twofold, but at worst by over 10⁵ (in Ge). By the later, fuller set of those repeats, about one in nine distances between the minima, and one in seven Huang–Rhys factors, moved by 10% or more. Searching 26 crossings in all coordinates changed their barriers by about 20% of their mean, and lowered 5 by over 0.1 eV. In a small cell, VASP's HSE06 repeated 172 sums of the two relaxation energies to 0.3% of their mean in the wider gaps, and to 0.5% in the narrower. In one more it ended in another electronic state, and was 55% higher. A barrier that rests on an extended curve is rough. Searching 61 defects again, with three times the random moves, found a lower state at 7 of their 183 stable charges (4%).", "definitions": "Q is the mass-weighted distance along the straight line from the higher charge's minimum (x = 0) to the lower's (x = 1). A charge's relaxation energy is its energy at the other's structure above its own minimum. Its phonon energy is from the cell's curvature along Q about that minimum, and its Huang–Rhys factor counts the phonons in its relaxation. A barrier on the curves is the least classical energy at which the two states meet, with the carrier at its band's edge. Tunnelling or a crossing off the line can make a real activation energy far lower, and a repulsive centre's field adds to it. Marcus's is (released − λ)²/4λ, for the mean relaxation energy λ, where the two are within twofold. A capture is inverted if it releases more than the final charge's relaxation energy. Light's energies are vertical ones, between the level and that band's edge. They're given where they lie in the gap and both charges keep the carrier on the defect, and don't show that it glows. A width is at half height, for a Gaussian. It takes one vibration along the line for all those in the cell, and so is narrower than they would give wherever soft and stiff ones both take part. A cross-section is for direct capture by many phonons alone, into one final structure, and is the coefficient over √(3kT/m), with the density-of-states mass. It leaves out capture through excited or hydrogen-like states, other vibrations, Auger capture and light, so a real one can be far larger. The carrier is taken to be in its band, though many oxides trap holes by themselves. A host's atom between the sites, with an empty site beside it, has sometimes just swung aside by about 1 Å, with its bonds whole. A small v is a vacancy.", "notes_with_values_in_HSE06_unless_they_name_another_method": ["In this host HSE06 traps a hole with no defect, about 0.13 eV from its band's edge. So a defect binds one only by as much as its level is deeper than that.", "Some of these results are doubtful; see the notes after them."], "band_gap_eV": {"HSE06": 5.66, "DD-r²SCAN": 6.82, "HISS": 6.42, "r²SCAN": 4.67}, "level_above_valence_band_eV": {"HSE06": 4.26, "DD-r²SCAN": 5.02, "HISS": 5.0, "r²SCAN": 3.42}, "distance_between_the_minima_u½Å": {"HSE06": 4.85, "DD-r²SCAN": 5.09, "HISS": 5.09, "r²SCAN": 4.58}, "longest_move_of_an_atom_Å": {"HSE06": 0.87, "DD-r²SCAN": 0.93, "HISS": 0.92, "r²SCAN": 0.83}, "part_of_each_relaxation_energy_from_ions_beyond_the_cell_eV": 0.29, "states": [{"charge": 1, "net_spin_μB": 0, "structure_in_HSE06": "One Ge lies on a 6-fold site of Y, with 4 O at 1.81 Å.", "relaxation_energy_eV": {"HSE06": 2.48, "DD-r²SCAN": 2.72, "HISS": 2.8, "r²SCAN": 2.27}, "phonon_energy_meV": {"HSE06": 65, "DD-r²SCAN": 69, "HISS": 69, "r²SCAN": 62}, "Huang_Rhys_factor": {"HSE06": 38.0, "DD-r²SCAN": 39.0, "HISS": 40.0, "r²SCAN": 36.0}}, {"charge": 0, "net_spin_μB": 1, "structure_in_HSE06": "One Ge lies 0.35 Å from a 6-fold site of Y, with 3 O at 1.86 to 1.87 Å.", "relaxation_is_a_rough_one_from_an_extended_curve_in": "HSE06, DD-r²SCAN, HISS and r²SCAN", "relaxation_energy_eV": {"HSE06": 1.76, "DD-r²SCAN": 2.04, "HISS": 2.04, "r²SCAN": 1.65}, "phonon_energy_meV": {"HSE06": 26, "DD-r²SCAN": 26, "HISS": 27, "r²SCAN": 25}, "Huang_Rhys_factor": {"HSE06": 61.0, "DD-r²SCAN": 70.0, "HISS": 69.0, "r²SCAN": 57.0}}], "electron_capture": {"reaction": "Ge_Y(+1) + e⁻ → Ge_Y(0)", "centre": "attractive", "energy_released_eV": {"HSE06": 1.39, "DD-r²SCAN": 1.79, "HISS": 1.42, "r²SCAN": 1.25}, "barrier_rests_on_an_extended_curve_in": "HSE06, DD-r²SCAN, HISS and r²SCAN", "barrier_on_the_curves_eV": {"HSE06": 0.05, "DD-r²SCAN": 0.02, "HISS": "0.0 to 0.2, by where the extension begins", "r²SCAN": 0.05}, "Marcus's_barrier_eV": {"HSE06": 0.06, "DD-r²SCAN": 0.04, "HISS": 0.1, "r²SCAN": 0.06}, "absorbed_light_that_frees_the_carrier_eV": {"HSE06": 3.87, "DD-r²SCAN": 4.51, "HISS": 4.22, "r²SCAN": 3.52}, "doubts_on_the_cross_section": "A value over 8.2e-14 cm² passes what s-wave scattering allows at 300 K, so it only shows that the capture is very fast.", "direct_multiphonon_cross_section_at_300_K_cm²": {"HSE06": 2e-13, "DD-r²SCAN": 4.7e-13, "r²SCAN": 1.3e-13}, "its_range_among_the_hybrids_in_decades": 0.4, "in_HSE06": {"coupling_eV_per_u½Å": 0.038, "coupling_taken_at": "Ge_Y(0)", "Sommerfeld_factor_at_300_K": 9.2, "coefficient_at_300_K_cm³_per_s": 3.3e-06, "cross_section_cm²": {"150 K": 3.4e-13, "450 K": 1.6e-13}, "its_activation_energy_near_300_K_eV": -0.02}}, "hole_capture": {"reaction": "Ge_Y(0) + h⁺ → Ge_Y(+1)", "centre": "neutral", "energy_released_eV": {"HSE06": 4.26, "DD-r²SCAN": 5.02, "HISS": 5.0, "r²SCAN": 3.42}, "barrier_on_the_curves_eV": {"HSE06": "not found, as the level stops moving", "DD-r²SCAN": "not found, as the level stops moving", "HISS": "not found, as the level stops moving"}, "Marcus's_barrier_eV": {"HSE06": 0.54, "DD-r²SCAN": 0.73, "HISS": 0.69, "r²SCAN": 0.27}, "emitted_light_eV": {"HSE06": 1.79, "DD-r²SCAN": 2.31, "HISS": 2.2, "r²SCAN": 1.15}, "its_width_at_0_K_eV": {"HSE06": 0.46, "DD-r²SCAN": 0.45, "HISS": 0.46, "r²SCAN": 0.46}, "direct_multiphonon_cross_section_at_300_K_cm²": {"r²SCAN": 1.8e-19}, "in_HSE06": {"coupling_eV_per_u½Å": 0.044, "coupling_taken_at": "Ge_Y(0)", "Sommerfeld_factor_at_300_K": 1.0}}, "agreement_between_methods": {"the_level_lies": {"in the gap's upper half": "HSE06, DD-r²SCAN, HISS and r²SCAN"}, "the_electron's_capture_is": {"not inverted": "HSE06, DD-r²SCAN, HISS and r²SCAN"}, "the_hole's_capture_is": {"inverted": "HSE06, DD-r²SCAN, HISS and r²SCAN"}, "range_of_λ_among_the_hybrids_as_percent_of_its_mean": 13}, "atoms_in_HSE06": {"orbital_that_takes_the_carrier": "By Löwdin's projections at x = 0.5 and one k-point, which can make like atoms differ, it has 42% on Ge1 (mostly s), 12% on O1 (mostly p), 8% on O2 (mostly p), 6% on O4 (mostly p) and 6% on O3 (mostly p), and 1% on the half of the atoms that is furthest from the defect.", "bonds_and_near_distances_that_change_most_Å_from_+1_to_0": ["O1–Ge1 1.810 → 2.867", "O1–Y5 2.572 → 2.148", "Y2–O1 2.561 → 2.170", "O1–Y3 2.505 → 2.238", "Y6–O2 2.573 → 2.337", "Y4–O3 2.465 → 2.351"], "columns": "atom | place at x = 0, in Å from the defect's middle | move to x = 1, in Å | moments at x = 0 and 1, in μB | Bader charges likewise", "nearest_atoms": ["Ge1 | 0.00 0.00 0.00 | 0.00 0.13 0.17 | 0.00 0.44 | 2.46 1.84", "O1 | -0.83 -1.09 -1.18 | -0.41 -0.43 -0.64 | 0.00 0.08 | -1.41 -1.44", "O2 | -0.83 1.09 1.18 | 0.01 0.17 0.23 | 0.00 0.09 | -1.41 -1.42", "O3 | 1.16 -0.95 1.02 | 0.07 0.07 0.11 | 0.00 0.09 | -1.43 -1.42", "O4 | 1.16 0.95 -1.02 | 0.06 0.06 0.07 | 0.00 0.10 | -1.43 -1.42", "O5 | -1.68 -1.70 1.48 | 0.07 0.08 -0.11 | 0.00 0.05 | -1.45 -1.45", "O6 | -1.68 1.70 -1.48 | 0.04 -0.08 0.07 | 0.00 0.03 | -1.45 -1.45", "Y1 | -2.58 -0.09 2.63 | 0.01 0.02 -0.02 | 0.00 0.01 | 2.24 2.24", "Y2 | -2.58 0.09 -2.63 | 0.02 -0.09 0.00 | 0.00 0.01 | 2.24 2.24", "Y3 | -2.57 -2.63 -0.26 | 0.03 0.01 -0.12 | 0.00 0.01 | 2.23 2.24", "Y4 | 2.71 0.03 2.67 | 0.03 0.01 0.02 | 0.00 0.01 | 2.25 2.24", "Y5 | 0.12 -3.00 -2.63 | -0.07 -0.03 -0.04 | 0.00 0.01 | 2.23 2.23", "Y6 | 0.12 3.00 2.63 | 0.00 0.01 0.01 | 0.00 0.01 | 2.23 2.23"]}, "curves_in_HSE06": {"columns": "x | Q in u½Å | the cell's energy in eV above its own minimum, of Ge_Y(+1) | of Ge_Y(0). Brackets mark a point that the curve leaves out, as one charge's electrons are changing their state there or before it, and a dash one that wasn't obtained.", "points": ["-0.35 | -1.69 | 2.672 | (3.964)", "-0.28 | -1.36 | 1.458 | (2.750)", "-0.20 | -0.98 | 0.637 | (1.918)", "-0.14 | -0.69 | 0.274 | (1.536)", "0.00 | 0.00 | 0.000 | (1.147)", "0.12 | 0.61 | 0.121 | (1.022)", "0.25 | 1.21 | 0.387 | 0.862", "0.38 | 1.82 | 0.706 | 0.648", "0.50 | 2.42 | 1.031 | 0.434", "0.62 | 3.03 | 1.344 | 0.251", "0.75 | 3.64 | 1.638 | 0.114", "0.88 | 4.24 | 1.916 | 0.029", "1.00 | 4.85 | 2.185 | 0.000", "1.28 | 6.19 | 2.792 | 0.145", "1.56 | 7.56 | 3.518 | 0.596", "1.86 | 9.03 | 4.483 | 1.397", "2.18 | 10.56 | 5.816 | 2.636"]}, "host_crystal": {"primitive_cell_Å": ["5.3045 5.3045 5.3045", "5.3045 -5.3045 -5.3045", "-5.3045 5.3045 -5.3045"], "supercell_matrix": [[-1, 1, 0], [0, -1, 1], [1, 2, 1]], "nearest_image_Å": 15, "means_over_directions_in_r²SCAN": {"optical_permittivity": 3.75, "static_permittivity": 12.8, "mean_longitudinal_optical_phonon_meV": 74}, "masses_of_one_band_and_valley_in_HSE06": {"electron": {"density_of_states": 0.52, "harmonic_mean": 0.52}, "hole": {"density_of_states": 2.9, "harmonic_mean": 2.5}}}, "notes_on_the_results": {"notes_with_values_in_HSE06_unless_they_name_another_method": ["Ge_Y(0) is never the lowest charge (a negative U), by at least 0.60 eV: +1 and -1 are equal at 3.66 eV from the valence band's edge, though their lowest states and its own aren't all on one kind of site.", "In HSE06, DD-r²SCAN and HISS the level stops moving along the line before it reaches the valence band. An excited state, which an extended curve may follow, or other motions could still take it there, so this doesn't show that holes are captured slowly.", "In HSE06, DD-r²SCAN and r²SCAN the curves leave out one or more points at or between the minima, from where the energy or slope breaks from their trend, so barriers beyond that are less sure.", "In HSE06, DD-r²SCAN, HISS and r²SCAN an atom moves by over 0.6 Å, so one straight vibration describes the change only roughly.", "In HISS the carrier changes its orbital on the defect between the minima. The curves keep to one orbital, so barriers beyond that change are less sure."]}, "run_times": ["HSE06 relaxation and search for lower electronic states in our DFT code, 3 runs (160 atoms): 33 to 41 s each on one H100.", "HSE06 in our DFT code: both charges' relaxations, the points of both curves, and the searches for lower electronic states (160 atoms): 330 s on one H100.", "HSE06 relaxation of the perfect supercell, and band edges in the primitive cell, in our DFT code (160 atoms): 20 s on one H200.", "HSE06 electron–phonon couplings with the band edges in our DFT code (160 atoms): 271 s on one H100.", "DD-r²SCAN in our DFT code: both charges' relaxations, the points of both curves, and the searches for lower electronic states (160 atoms): 417 s on one H100.", "DD-r²SCAN relaxation of the perfect supercell, and band edges in the primitive cell, in our DFT code (160 atoms): 20 s on one H200.", "HISS in our DFT code: both charges' relaxations, the points of both curves, and the searches for lower electronic states (160 atoms): 340 s on one H100.", "HISS relaxation of the perfect supercell, and band edges in the primitive cell, in our DFT code (160 atoms): 37 s on one H200.", "r²SCAN in our DFT code: both charges' relaxations, the points of both curves, and the searches for lower electronic states (160 atoms): 1,368 s on 32 vCPUs (AMD EPYC 9755).", "r²SCAN relaxation of the perfect supercell, and band edges in the primitive cell, in our DFT code (160 atoms): 18 s on 32 vCPUs (AMD EPYC)."]}